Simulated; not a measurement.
{"formula": "RbAmO2", "space_group": "P6_3/mmc", "property": "optical response and colour of a metal", "method": {"name": "r²SCAN", "program": "dft", "known_error": "In our tests on 21 metals, its reflectance near 633 nm missed the measured one by 4 percentage points in the median, but by 19 to 28 in copper, TiN and AuAl₂, and in an earlier test by 38 in VN."}, "notes": ["The spectrum is that of independent particles, without local fields or spin–orbit coupling. The free electrons' damping isn't calculated, but taken as 0.1 eV. The transitions between bands are smeared by 0.1 eV, and their lifetimes, which would smooth peaks and dips, are left out.", "A reflectance is a flat surface's at normal incidence, and the colour is that of its mirror reflection in daylight. They and ε are means over polarisations. The film is free-standing and has that mean ε, and the sunlight is AM1.5G. The sphere is far smaller than the wavelength, and a value for a range is a mean over photon energy.", "These are the figures of the magnetic order that is given, and can change much with that order. The plasma energy and colour can be far off if the moments are false. Correlation, which makes the electrons of a narrow f band heavier, is left out, so the real plasma energies are probably lower. r²SCAN misplaces the f levels of Am, so the transitions from or to them are unreliable.", "The remaining notes are on the crystal's structure and ground state.", "Nearly all the compounds of Am from which the hull is built are copies of like elements' compounds, so a missing competing phase is likelier than usual.", "A partly filled 5f shell has several states in r²SCAN, and a calculation can end in one that is up to 0.1 eV per atom above the lowest, with another gap and another ranking of the magnetic orders. In our tests against measurement, r²SCAN bound trivalent americium too weakly, by about 0.8 eV for each Am atom, and tetravalent by 0.4. So it can make americium divalent where it really isn't.", "The ground state's moments on americium are the spins alone, without the orbital moments that spin–orbit coupling brings. In trivalent americium, the usual kind, the orbital moment cancels the spin, so americium may really have no moment.", "r²SCAN can give a metal moments that are too large, or that the real one lacks, and can choose the wrong order."], "caution": "Some of these results are doubtful; see the notes after them.", "values": {"unscreened_plasma_energy_of_free_electrons_eV": null, "polarisation_of_plasmon_and_onset": "none, as they are those of the mean ε", "lowest_plasmon_eV": null, "interband_onset_eV": 0.76, "reflectance_percent": {"450 nm": 14, "550 nm": 15, "633 nm": 15, "650 nm": 14}, "permittivity_at_633_nm": {"ε1": 4.8, "ε2": 0.93}, "interband_ε2": {"0.5 eV": 0.03, "0.75 eV": 0.9, "1 eV": 5.6, "1.25 eV": 0.76, "1.5 eV": 0.57, "2 eV": 0.98, "3 eV": 1.3, "5 eV": 1.6}, "colour_CIELAB": {"L*": 46, "a*": -2, "b*": 2, "C*": 3}, "sunlight_absorbed_by_an_opaque_piece_percent": 85, "daylight_through_a_10_nm_film_percent": 84, "width_of_hyperbolic_range_eV": 0.0, "absorption_of_a_small_sphere_in_water_um2_per_um3": {"400 to 700 nm": 5.0, "700 to 1350 nm": 3.3}, "mean_interband_ε2_from_800_to_2500_nm": 1.8}, "structure": {"cell": {"a": 3.627, "c": 12.93}, "sites": [["Rb", "2c", "1/3", "2/3", 0.25], ["Am", "2a", 0, 0, 0], ["O", "4f", "1/3", "2/3", 0.5888]], "relaxed_in": "r²SCAN", "starting_structure": "a guess, made by putting other elements into another crystal's structure, with its cell estimated from like compounds, by learned potentials and a fit to DFT's volumes"}, "ground_state": {"method": "r²SCAN", "program": "dft", "energy_above_hull_meV_per_atom": 0, "magnetic_order": "ferromagnetic", "kind_of_order_is_decided_in_this_method": false}, "notes_on_the_results": {"notes": ["In this method it is a semimetal, whose few free carriers depend on how the Fermi level is smeared. Their plasma energy comes out about 0.2 eV (0.3 across c and 0.1 along c), which is too rough to count as a value, and the plasmon gets none either.", "Up to 8 eV, the mean ε₂ of the transitions between bands has 5 peaks, of which the lowest in energy and the most prominent are 5.6 at 1.0 eV, 2.0 at 4.1 eV, 2.9 at 5.6 eV and 3.2 at 7.0 eV. It first reaches 1 at 0.76 eV.", "At 633 nm, depending on the polarisation, it reflects 16% across c and 12% along c, a contrast of 3 points by the unrounded values.", "Between 0.5 and 5 eV, a small sphere of it in water absorbs with its most prominent peak at 1.12 eV, where its cross-section for each volume is 9.3 μm² per μm³ and ε is 0.89 + 4.1i for the polarisation that absorbs most. By 5 eV that cross-section has risen further, to 15. The sphere's plasmon needs ε₁ near −3.5 and a small ε₂.", "The remaining notes are on the crystal's structure and ground state.", "The magnetic order is undecided, since the lowest states are too close to rank with confidence.", "r²SCAN puts the filled 5f levels of americium too high and the empty ones too low, which can close a gap, and then makes its magnetic order unreliable. Such salts are usually insulators, so the real crystal may well have a gap.", "Spin–orbit coupling takes the ground state's density of states at the Fermi level from 0.14 to 0.39 per eV per atom."]}, "run_times": {"this_property": ["r²SCAN single point with independent-particle optics (8 atoms, 784 k-points, 68 empty bands, k·p interpolation between the k-points, spin-polarised): 17 min on 16 vCPUs (Intel Xeon)."]}}